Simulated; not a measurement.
{"formula": "MgZr2Al3", "space_group": "R-3m", "property": "optical response and colour of a metal", "method": {"name": "r²SCAN", "program": "dft", "known_error": "In our tests on 21 metals, its reflectance near 633 nm missed the measured one by 4 percentage points in the median, but by 19 to 28 in copper, TiN and AuAl₂, and in an earlier test by 38 in VN."}, "notes": ["The spectrum is that of independent particles, without local fields or spin–orbit coupling. The free electrons' damping isn't calculated, but taken as 0.1 eV. The transitions between bands are smeared by 0.1 eV, and their lifetimes, which would smooth peaks and dips, are left out.", "A reflectance is a flat surface's at normal incidence, and the colour is that of its mirror reflection in daylight. They and ε are means over polarisations. The film is free-standing and has that mean ε, and the sunlight is AM1.5G. The sphere is far smaller than the wavelength, and a value for a range is a mean over photon energy.", "The lowest plasmon is taken as the first energy at which ε₁ rises through zero with an ε₂ under 2, or under 5 if that zero is sharp. The strongest peak of energy loss can lie far higher. Over 8 eV ε₁ often grazes zero, so the plasmon can be many eV wide, and another zero could have counted. Its energy hasn't been tested against measurement."], "values": {"unscreened_plasma_energy_of_free_electrons_eV": 2.76, "least_unscreened_plasma_energy_over_polarisations_eV": 2.54, "polarisation_of_plasmon_and_onset": "across c", "lowest_plasmon_eV": 15.66, "interband_onset_eV": null, "reflectance_percent": {"450 nm": 53, "550 nm": 53, "633 nm": 57, "650 nm": 57}, "permittivity_at_633_nm": {"ε1": 2.2, "ε2": 26}, "interband_ε2": {"0.5 eV": 44, "0.75 eV": 31, "1 eV": 33, "1.25 eV": 29, "1.5 eV": 28, "2 eV": 26, "3 eV": 18, "5 eV": 12}, "colour_CIELAB": {"L*": 79, "a*": 1, "b*": 1, "C*": 2}, "sunlight_absorbed_by_an_opaque_piece_percent": 44, "daylight_through_a_10_nm_film_percent": 19, "width_of_hyperbolic_range_eV": 0.0, "absorption_of_a_small_sphere_in_water_um2_per_um3": {"400 to 700 nm": 12, "700 to 1350 nm": 3.9}, "mean_interband_ε2_from_800_to_2500_nm": 32}, "structure": {"cell": {"a": 5.394, "c": 13.226}, "sites": [["Mg", "3a", 0, 0, 0], ["Zr", "6c", 0, 0, 0.3759], ["Al", "9d", 0.5, 0, 0.5]], "relaxed_in": "r²SCAN", "starting_structure": "a guess, made by putting other elements into another crystal's structure, and relaxing or resizing it with learned potentials"}, "ground_state": {"method": "r²SCAN", "program": "dft", "energy_above_hull_meV_per_atom": 60, "magnetic_order": "none"}, "notes_on_the_results": {"notes": ["The free electrons' plasma energy is 2.76 eV (2.9 across c and 2.5 along c). The plasmon is given for light polarised across c, where the crystal conducts best. That polarisation's ε₁ first rises through zero at 0.62 eV, but with an ε₂ of 43 that is too damped to count as a plasmon. The lowest zero that is sharp, or has little loss, is the plasmon at 15.66 eV.", "Up to 8 eV, the mean ε₂ of the transitions between bands has a local peak of 13 at 4.8 eV. For light polarised across c, the ε₂ of the transitions between bands is already over 1 at 0.3 eV, the lowest energy that is looked at, so no onset is given. A clear window, in which it stays under 1 just above the plasmon, is looked for only where the plasmon lies under 5 eV.", "The absorption of a small sphere of it in water has no strong, clear peak between 0.5 and 5 eV, but rises to 44 μm² per μm³ by 5 eV. The sphere's plasmon needs ε₁ near −3.5 and a small ε₂.", "From 2.46 eV to 3.76 eV, ε₁ is negative for one polarisation and positive for another, and that is the widest of several such stretches. But to count as hyperbolic it has to be larger in size than ε₂ in both, and no such range is 0.05 eV wide. Within that stretch it comes nearest at 3.64 eV, where ε is −2.7 + 14i across c and 2.1 + 16i along c."]}, "run_times": {"this_property": ["r²SCAN single point with independent-particle optics (6 atoms, 8×8×8 k-mesh, 65 bands, k·p interpolation between the k-points): 36 s on 4 vCPUs (AMD EPYC)."]}}